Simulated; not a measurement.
{"formula": "C12H14N6O", "space_group": "Cc", "property": "relaxed structure and formation energy", "method": {"name": "r²SCAN+rVV10", "program": "dft", "known_error": "On molecular and organic crystals with hydrogen in our tests, none with a Hubbard U, it put 14 formation energies 0.1 eV per atom below their measured enthalpies, and made volumes 5% too small, on average. Its competing phases and elements may have used any of our builds. Put on one zero, their energies agreed within 0.13 meV per atom in nine of ten, but about one magnetic run in fifty ended in another state."}, "notes": ["The hull is built from a list of measured and predicted phases of these elements, in the same method. Most of those were relaxed by a learned potential and then loosely by DFT, which in a few left the potential's cell as it was.", "The formation energy leaves out zero-point energy, which matters with so much hydrogen.", "The cohesive energy is relative to free atoms, and not to free molecules.", "An organic compound can lie far above the hull and still keep, since its bonds change only over high barriers.", "The groups are judged by their atoms' distances, and leave out bonds to metals.", "A label such as C1 counts that element's sites, in the structure's order.", "The formation energy is relative to graphite, H₂ molecules, O₂ molecules and N₂ molecules.", "Our list of phases has no other structure of this formula, so none was compared.", "In a crystal of molecules, the gap in r²SCAN+rVV10 was typically 35 to 45% narrower than by G₀W₀ in our tests."], "values": {"formation_energy_eV_per_atom": 0.01, "energy_above_hull_meV_per_atom": 300, "cohesive_energy_eV_per_atom": 4.74, "band_gap_eV": 4.82, "gap_is_direct": true, "least_direct_gap_eV": 4.82, "density_g_per_cm3": 1.39, "volume_Å3_per_atom": 9.34, "magnetic_order": "none", "covalent_groups_of_non_metals_per_formula_unit": {"C12H14N6O": 1}, "dimensions_of_bonding": 0, "is_polar": true, "nearest_neighbours_Å": {"C–H": 1.08, "C–N": 1.33, "N–N": 1.35, "C–O": 1.41}, "neighbours": {"C1, C4 and C8": "1 H at 1.08 Å and 2 C at 1.37 to 1.41 Å (C–C–C 105°)", "C2, C5, C6, C7, C9 and C11": "1 H at 1.08 Å, 1 N at 1.33 to 1.36 Å and 1 C at 1.37 to 1.41 Å (N–C–C 106 to 112°)", "C3": "3 H (2 at 1.09 and 1 at 1.10 Å) and 1 O at 1.43 Å", "C10": "3 N (2 at 1.45 and 1 at 1.46 Å) and 1 C at 1.54 Å", "C12": "2 H at 1.09 Å (109° apart), 1 O at 1.41 Å and 1 C at 1.54 Å (O–C–C 110°)", "H1, H2, H3, H4, H5, H6, H7, H8, H9, H10, H11, H12, H13 and H14": "1 C at 1.08 to 1.10 Å", "O": "2 C at 1.41 and 1.43 Å (114° apart)", "N1, N3 and N4": "1 C at 1.33 Å and 1 N at 1.35 to 1.36 Å (C–N–N 104°)", "N2, N5 and N6": "1 N at 1.35 to 1.36 Å and 2 C at 1.35 to 1.46 Å"}, "lowest_mixture_of_other_formulas": [{"formula": "NH3", "space_group": "P2_13", "share_of_atoms": 0.364, "formation_energy_eV_per_atom": -0.365, "structure_is_from": "the Materials Project"}, {"formula": "C", "share_of_atoms": 0.318}, {"formula": "NH4CH2O2N", "space_group": "Ibam", "share_of_atoms": 0.167, "formation_energy_eV_per_atom": -0.731, "structure_is_from": "the Materials Project"}, {"formula": "C3H6N6", "space_group": "P2_1/c", "share_of_atoms": 0.151, "formation_energy_eV_per_atom": -0.23}], "energy_above_that_mixture_meV_per_atom": 300}, "structure": {"cell": {"a": 12.41, "b": 12.202, "c": 8.344, "beta": 102.62}, "sites": [["C", "4a", 0, -0.0026, 0], ["C", "4a", 0.0035, 0.1023, 0.0603], ["C", "4a", 0.0639, 0.4454, 0.1184], ["C", "4a", 0.0811, 0.2864, 0.6177], ["C", "4a", 0.1461, 0.2654, 0.7753], ["C", "4a", 0.1537, 0.2829, 0.5147], ["C", "4a", 0.2757, 0.0555, 0.2497], ["C", "4a", 0.3005, 0.1378, 0.1454], ["C", "4a", 0.3367, 0.2252, 0.2477], ["C", "4a", 0.3571, 0.2522, 0.5559], ["C", "4a", 0.3874, 0.4775, 0.9328], ["C", "4a", 0.4426, 0.1897, 0.6848], ["H", "4a", -0.0062, 0.3022, 0.5845], ["H", "4a", -0.0041, 0.4892, 0.0384], ["H", "4a", 0.0691, 0.0569, 0.5044], ["H", "4a", 0.0715, 0.1526, 0.1209], ["H", "4a", 0.0802, 0.4816, 0.2414], ["H", "4a", 0.1208, 0.2607, 0.8911], ["H", "4a", 0.1385, 0.4513, 0.0701], ["H", "4a", 0.1435, 0.295, 0.3842], ["H", "4a", 0.2437, 0.0259, 0.7181], ["H", "4a", 0.2931, 0.1347, 0.0144], ["H", "4a", 0.3484, 0.4039, 0.8753], ["H", "4a", 0.3635, 0.3065, 0.2238], ["H", "4a", 0.4039, 0.1141, 0.7132], ["H", "4a", 0.4627, 0.2402, 0.7954], ["O", "4a", 0.0383, 0.3314, 0.1246], ["N", "4a", 0.2515, 0.2495, 0.771], ["N", "4a", 0.2541, 0.2605, 0.6106], ["N", "4a", 0.2951, 0.0883, 0.4053], ["N", "4a", 0.325, 0.4367, 0.449], ["N", "4a", 0.3331, 0.1917, 0.4016], ["N", "4a", 0.3972, 0.3608, 0.5281]], "relaxed_in": "r²SCAN+rVV10", "before_relaxation": {"source": "a measured one from the Crystallography Open Database", "space_group": "Cc", "cell": {"a": 12.583, "b": 12.385, "c": 8.481, "beta": 102.56}, "sites": [["C", "4a", 0, 0.0023, 0], ["C", "4a", 0.0052, 0.1046, 0.0578], ["C", "4a", 0.0716, 0.442, 0.1176], ["C", "4a", 0.0899, 0.2816, 0.6177], ["C", "4a", 0.1557, 0.2658, 0.772], ["C", "4a", 0.1605, 0.2762, 0.5159], ["C", "4a", 0.2823, 0.0592, 0.2473], ["C", "4a", 0.3075, 0.141, 0.1486], ["C", "4a", 0.3426, 0.2258, 0.2502], ["C", "4a", 0.362, 0.2497, 0.5537], ["C", "4a", 0.389, 0.483, 0.9356], ["C", "4a", 0.4463, 0.1869, 0.6779], ["H", "4a", 0.0135, 0.2933, 0.5901], ["H", "4a", 0.013, 0.4829, 0.0477], ["H", "4a", 0.0589, 0.0461, 0.5025], ["H", "4a", 0.069, 0.1426, 0.109], ["H", "4a", 0.0843, 0.4709, 0.2277], ["H", "4a", 0.129, 0.2658, 0.8686], ["H", "4a", 0.1383, 0.4485, 0.0766], ["H", "4a", 0.1425, 0.2845, 0.4018], ["H", "4a", 0.2556, 0.0098, 0.709], ["H", "4a", 0.3016, 0.1385, 0.035], ["H", "4a", 0.361, 0.4169, 0.8871], ["H", "4a", 0.3656, 0.2946, 0.221], ["H", "4a", 0.4149, 0.1169, 0.7011], ["H", "4a", 0.4651, 0.2284, 0.7799], ["O", "4a", 0.0413, 0.3314, 0.1188], ["N", "4a", 0.2601, 0.2508, 0.7679], ["N", "4a", 0.261, 0.2569, 0.6086], ["N", "4a", 0.3002, 0.0891, 0.4011], ["N", "4a", 0.3283, 0.432, 0.4507], ["N", "4a", 0.338, 0.1924, 0.4007], ["N", "4a", 0.4008, 0.3574, 0.5281]]}}, "measured": ["Measured at 90 K: a = 12.583 Å, b = 12.385 Å, c = 8.481 Å and β = 102.56° (Lyubartseva et al., Acta Crystallographica E, 2014; COD 2239931). The relaxed volume is 4.4% smaller. In the measured cell, the relaxed fractional coordinates put every atom but H within 0.10 Å of its measured place, and every H within 0.24 Å. A measured place of H is often rough, above all where it was found with X-rays, which hardly see H and put it too near the atom that it is bonded to."], "notes_on_the_results": {"notes": ["DFT reaches this structure both by itself and after a learned potential has taken the relaxation's first steps. No distortion of lower symmetry was looked for, except any that an order of spins or orbitals brings, so the crystal may be unstable against one.", "The strongest bonds, judged by their lengths, form separate C₁₂H₁₄ON₆ groups, and the shortest contact between those is H–H at 2.25 Å. Between atoms other than H it is C–C at 3.28 Å.", "No moments survive from a start with parallel spins.", "The band gap is direct, at a point near k = (0.89, 0, 0.08). The valence bands are as high at a point near k = (0.67, 0, 0.15), to within 0.01 eV. Here k is in the reciprocal axes of the conventional cell."]}, "run_times": {"relaxation_and_ground_state": ["The learned potential PET-MAD, first guess at the structure, which DFT may not use (66 atoms): 29 s on 4 vCPUs (Intel Xeon).", "r²SCAN+rVV10 single point, 2 runs (66 atoms, 18 k-points, spin-polarised): 14 to 23 s each on 16 vCPUs.", "r²SCAN+rVV10 relaxation, 4 runs (66 atoms): from 14 s (12 k-points, 11 steps) to 64 s (18 k-points, 14 steps) on 16 vCPUs, summing to 2.1 min.", "r²SCAN+rVV10 single point with band energies, 3 runs (66 atoms, 18 k-points): from 25 s (bands at 16 k-points) to 51 s (bands at 49 k-points) on 16 vCPUs (Intel Xeon), summing to 1.7 min.", "Together these used 73 vCPU-minutes."]}}